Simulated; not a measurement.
{"defect": "interstitial C", "place": "0.7 Å into the amorphous Al₂O₃ from interface 1, the Si face, (0001), of 4H-SiC under Al₂O₃", "stack": "Al₂O₃ on 4H-SiC(0001)", "series": ["interstitial C in a stack of Al₂O₃ on 4H-SiC(0001), by its depth at interface 1, the Si face, (0001), of 4H-SiC under Al₂O₃"], "model": "The clean cell has 285 atoms and is 11.1 × 11.1 Å in the plane. It repeats 12 Å of 4H-SiC and 12 Å of amorphous Al₂O₃, with no vacuum. The cell is a periodic stack of 12 Å of 4H-SiC(0001), at its own r²SCAN lattice in the plane, and 12 Å of amorphous Al₂O₃, of about 3.1 g/cm³. The channel's two faces have 13 Si–O, 7 C–Al, 6 C–O, 2 C–H and 2 Si–H bonds. The film has just enough oxygen to close every shell. The learned potentials NEP89 and PET-MAD melted the film and cooled it over about 90 ps, with restraints that kept the faces' chosen bonds, the layers and a small dipole, and kept it from crystallising. It was chosen from several such quenches for a clean gap and a weak field in the channel, in r²SCAN. r²SCAN made and undid 12 defects in it, to let it settle, and relaxed its atoms and its period. A real interface has many local structures, and this is only one model. The disorder of so small a cell leaves a built-in field of about 0.9 V/nm in the film, in HSE06, which shifts its levels with depth.", "method": "Plane-wave PAW DFT in our DFT code, with waves that fade out about a cutoff of 510 eV and end at 561, the one k-point (¼, ¼, ¼) and 0.01 eV of Gaussian smearing. The meta-GGA r²SCAN and the screened hybrid HSE06 each relaxed all the atoms, at a fixed lattice. The learned potential PET-MAD, which knows no charge, relaxed 76 starts near this site and proposed 32 forms. Rough neutral single points, and then the relaxed states' orbitals, suggested which charges could be stable with the Fermi level between about -1.6 and 3.9 eV on HSE06's scale below. No charge past ±4 was tried, nor past ±2 in a cell that differs from the clean one only by an O atom or an added H. r²SCAN relaxed the likeliest forms, and some that were built by rule, with the charge +4, +3, +2, +1, 0, −1 or −2. In each charge that it held, it also relaxed any new form among the lowest two that another learned potential found from those forms and 32 or more distortions. That search had two rounds, whose starts and forms are counted together, repeats included. The second had more and other distortions, and handed up to twice as many forms to r²SCAN. In the end each charge's Gaussian was moved across the layers from the defect's centre, by its fitted dipole over that charge and by 4 Å at most. The dipole was fitted again there, and that correction is the one used unless it gave a lower energy. The forms were then ranked again. HSE06 relaxed the lowest of them and further starts, with the charge +2, +1, 0, −1 or −2. Each charge's lowest state was then solved again, in every functional, with a free spin and a search for lower electronic states. A charge counts only if it stays at the defect. Its periodic images are removed by this study's own solution of Komsa and Pasquarello's model, with a Gaussian charge and a fitted dipole between layers of calculated permittivity, lined up at the far atoms. As a check, HSE06 relaxed each state again in a cell of twice the area, without that search. A layer's band edges are calculated apart, in the same functional on a k-mesh, and lined up by the potential at its inner atoms. They are the bulk material's, and lack a thin layer's confinement, though a monolayer's are those of the lone sheet. A crystal's have r²SCAN's shift from spin–orbit coupling, which nothing else has, and a glass's lie in the tails of its bands. No energy has vibrations or temperature.", "known_errors": "Against 10 measured levels of dangling bonds at Si and SiC under SiO₂, HSE06 was 0.58 eV off on average (28% of the gap). That failed our check, as it did no better between like cases than predicting no change. On Si its +1/0 levels were on average 0.31 eV too low (28%), and its 0/−1 levels 0.13 eV too high (12%). On SiC those of a C adatom over a second-layer C, which may not be the measured centre, were 2.01 eV too high (62%). On the hollow site, which was tried afterwards, its +1/0 level was 0.43 eV too low (13%), and its 0/−1 level 0.92 eV too high (28%). Against 46 measured levels of main-group defects in bulk crystals, placed in the middle of such stacks' channels, HSE06 gave a value for 43, and was 0.13 eV off on average (7% of the gap). That missed our marks, but beat predicting no change between like cases. Against 24 measured levels of transition metals placed likewise, HSE06 was 0.18 eV off on average (13% of the gap). That passed our check. Against 9 measured levels in insulators, which are less surely assigned, HSE06 gave a value for 7, and was 0.54 eV off on average (8% of the insulator's calculated gap), mostly too low. That missed our marks, but beat predicting no change between like cases. Against 36 measured valence offsets at insulators, HSE06 was 0.73 eV off on average (36% of their size), mostly too low. That missed our marks, but beat predicting no change between like cases. HSE06's isotropic hyperfine couplings were a median of 22% from 9 measured ones. That missed our marks, but beat predicting no change between like cases. This stack's HSE06 barrier for holes from 4H-SiC into amorphous Al₂O₃, at its (0001) face, is 0.25 eV (14%) under one laboratory's measurement. This stack's HSE06 barrier for electrons from 4H-SiC into amorphous Al₂O₃, at its (0001) face, is 0.89 eV (57%) under one laboratory's measurement. A 4×4 k-mesh moved r²SCAN's formation energies of seven defects by up to 0.03 eV (about 1%) in a stack on Si that is 12 Å wide, and a Si vacancy's by 0.18 eV (about 5%) in one of 11 Å. The search for forms had one round unless the method says two, and it can miss a lower one, above all in a glass. After one round, a harder search put some charge over 0.1 eV lower in r²SCAN in 18 of 70 random defects, by 0.55 eV on average (19% of those formation energies) and up to 1.3. After two, a third round did so in 8 of 50 others, by 0.47 eV on average (23% of those formation energies) and up to 1.0. A state with fewer than two unpaired electrons had our DFT code's light search for lower electronic states, and its standard one lowered none of 180 such states. In 139 defects, VASP's r²SCAN levels on the same structures differed by 0.02 eV on average (0.8% of the first layer's HSE06 gap).", "notes": ["In HSE06 these atoms have left their sites in the clean stack, by up to 1.8 Å: in charge +2 and +1, Si149; in charge −1 and −2, O164. The energies and levels of such a charge include that rearrangement.", "In HSE06's charge +2, −1 and −2 the stack has rebonded well beyond the defect, and an atom over 5 Å away has moved by over 1 Å. Its energy and levels include that rearrangement.", "In HSE06's charge 0, −1 and −2 the added atom has displaced one of the stack's own, which leaves C124 as the interstitial. The place given is that one's, but the near atoms are centred on the added atom.", "In a cell of twice the area, charge −1 and −2 relaxed to other bonds, which is part of its change there.", "In charge +2 it lies 1.5 Å into the 4H-SiC from interface 1, the Si face, (0001), of 4H-SiC under Al₂O₃.", "In charge +1 it lies 1.5 Å into the 4H-SiC from interface 1, the Si face, (0001), of 4H-SiC under Al₂O₃."], "conventions": "Edges, levels and orbitals count from each functional's own valence edge of 4H-SiC, where that layer comes nearest to the defect. A formation energy has the Fermi level there, and exchanges atoms with graphite. A solid element has its r²SCAN structure, a dense k-mesh, and no spin unless it's Cr, Mn, Fe, Co or Ni. Atoms keep their numbers in the clean stack. The near atoms' places count from the defect's centre, with z across the layers. Each is at its periodic image nearest that, so a bond may cross the cell's edge. An IAO charge is an atom's charge in our DFT code's intrinsic atomic orbitals. A distortion includes any shift of whole layers against each other, which so small a cell can exaggerate.", "band_edges_eV": {"HSE06": {"4H-SiC": {"valence": 0.0, "conduction": 3.13}, "amorphous Al₂O₃": {"valence": -1.59, "conduction": 3.85}}, "HISS": {"4H-SiC": {"valence": 0.0, "conduction": 3.67}, "amorphous Al₂O₃": {"valence": -1.9, "conduction": 4.61}}, "TASK": {"4H-SiC": {"valence": 0.0, "conduction": 2.96}, "amorphous Al₂O₃": {"valence": -1.35, "conduction": 4.76}}, "r²SCAN": {"4H-SiC": {"valence": 0.0, "conduction": 2.6}, "amorphous Al₂O₃": {"valence": -1.19, "conduction": 3.18}}, "G₀W₀ from HSE06, in the bulk crystal, on HSE06's scale, with no like correction to the defect's levels": {"known_error": "G₀W₀'s edges aren't shown to be better than the hybrids'. It has no vertex terms or vibrations, its gap of Si is 1.41 eV, or 26% over the 1.12 measured at room temperature, and a start from r²SCAN made seven crystals' gaps 6 to 15% narrower.", "4H-SiC": {"valence": -0.68, "conduction": 3.01}}}, "lowest held charges as the Fermi level rises through the gap of 4H-SiC": {"HSE06": ["+2", "−2"], "HISS": ["+2", "−2"], "TASK": ["+2", "−2"], "r²SCAN": ["+2", "−2"]}, "charge_transition_levels": [{"charges": "+2/+1", "eV": {"HSE06": 2.85, "HISS": 3.12, "TASK": 2.47, "r²SCAN": 2.27}, "against 4H-SiC": {"in the gap": ["HSE06", "HISS", "TASK", "r²SCAN"]}, "in_HSE06": {"both_charges_can_be_the_lowest": false, "mass_weighted_distortion_angstrom_root_u": 3.7, "note": "The two charges differ in their bonds, so the distortion and any relaxation energy include that rebonding, which may have a barrier.", "from the edges of 4H-SiC, eV": {"over_valence": 2.85, "under_conduction": 0.29}, "from the edges of amorphous Al₂O₃, eV": {"over_valence": 4.43, "under_conduction": 1.0}, "at the fixed atoms of charge +1": {"vertical_level_eV": 1.12, "relaxation_energy_eV": 1.73}, "eV in a cell of twice the area": 2.95}}, {"charges": "+2/−2", "eV": {"HSE06": 1.84, "HISS": 2.14, "TASK": 1.4, "r²SCAN": 1.35}, "against 4H-SiC": {"in the gap": ["HSE06", "HISS", "TASK", "r²SCAN"]}, "in_HSE06": {"both_charges_can_be_the_lowest": true, "mass_weighted_distortion_angstrom_root_u": 19.4, "note": "The two charges differ in their bonds, so the distortion and any relaxation energy include that rebonding, which may have a barrier.", "from the edges of 4H-SiC, eV": {"over_valence": 1.84, "under_conduction": 1.3}, "from the edges of amorphous Al₂O₃, eV": {"over_valence": 3.42, "under_conduction": 2.01}, "eV in a cell of twice the area": 1.84}}, {"charges": "+1/0", "eV": {"HSE06": 1.04, "HISS": 1.28, "TASK": 0.64, "r²SCAN": 0.66}, "against 4H-SiC": {"in the gap": ["HSE06", "HISS", "TASK", "r²SCAN"]}, "in_HSE06": {"both_charges_can_be_the_lowest": false, "mass_weighted_distortion_angstrom_root_u": 20.0, "note": "The two charges differ in their bonds, so the distortion and any relaxation energy include that rebonding, which may have a barrier.", "from the edges of 4H-SiC, eV": {"over_valence": 1.04, "under_conduction": 2.09}, "from the edges of amorphous Al₂O₃, eV": {"over_valence": 2.63, "under_conduction": 2.81}, "at the fixed atoms of charge +1": {"vertical_level_eV": 3.14, "relaxation_energy_eV": 2.1}, "at the fixed atoms of charge 0": {"vertical_level_eV": -0.21}, "eV in a cell of twice the area": 0.95}}, {"charges": "0/−1", "eV": {"HSE06": 2.24, "HISS": 2.56, "TASK": 1.56, "r²SCAN": 1.61}, "against 4H-SiC": {"in the gap": ["HSE06", "HISS", "TASK", "r²SCAN"]}, "in_HSE06": {"both_charges_can_be_the_lowest": false, "mass_weighted_distortion_angstrom_root_u": 19.4, "note": "The two charges differ in their bonds, so the distortion and any relaxation energy include that rebonding, which may have a barrier.", "from the edges of 4H-SiC, eV": {"over_valence": 2.24, "under_conduction": 0.9}, "from the edges of amorphous Al₂O₃, eV": {"over_valence": 3.82, "under_conduction": 1.61}, "at the fixed atoms of charge 0": {"vertical_level_eV": 3.42}, "eV in a cell of twice the area": 2.2}}, {"charges": "−1/−2", "eV": {"HSE06": 1.22, "HISS": 1.61, "TASK": 0.92, "r²SCAN": 0.86}, "against 4H-SiC": {"in the gap": ["HSE06", "HISS", "TASK", "r²SCAN"]}, "in_HSE06": {"both_charges_can_be_the_lowest": false, "mass_weighted_distortion_angstrom_root_u": 2.8, "note": "The two charges differ in their bonds, so the distortion and any relaxation energy include that rebonding, which may have a barrier.", "from the edges of 4H-SiC, eV": {"over_valence": 1.22, "under_conduction": 1.91}, "from the edges of amorphous Al₂O₃, eV": {"over_valence": 2.81, "under_conduction": 2.63}, "at the fixed atoms of charge −1": {"vertical_level_eV": 2.48, "relaxation_energy_eV": 1.26}, "at the fixed atoms of charge −2": {"vertical_level_eV": 0.16, "relaxation_energy_eV": 1.06}, "eV in a cell of twice the area": 1.26}}], "U = E(q+1) + E(q−1) − 2E(q), in eV, by q": {"+1": {"HSE06": -1.8, "HISS": -1.83, "TASK": -1.83, "r²SCAN": -1.62}, "0": {"HSE06": 1.19, "HISS": 1.28, "TASK": 0.92, "r²SCAN": 0.95}, "−1": {"HSE06": -1.02, "HISS": -0.95, "TASK": -0.64, "r²SCAN": -0.75}}, "charge_states": [{"charge": "+2", "formation_energy_eV": {"HSE06": 0.93, "HISS": 0.48, "r²SCAN": 1.94}, "in_HSE06": {"net_spin_moment_mu_B": 0, "atoms": [{"atom": "C286", "bonds_angstrom": {"C124": 1.629, "Si109": 1.913, "Si140": 1.926, "Si139": 1.928}, "bond_angles_degrees": [102.7, 103.4, 107.7, 109.5, 115.2, 117.3], "iao_charge": -0.79}, {"atom": "Si109", "bonds_angstrom": {"C104": 1.867, "C94": 1.876, "C95": 1.893, "C286": 1.913}, "bond_angles_degrees": [105.9, 108.9, 109.1, 110.0, 111.1, 111.8], "iao_charge": 1.05, "iao_charge_in_the_clean_stack": 1.06}, {"atom": "C124", "bonds_angstrom": {"C286": 1.629, "C134": 1.644, "C135": 1.667, "Si149": 1.863}, "bond_angles_degrees": [83.2, 112.3, 112.5, 113.0, 113.8, 118.7], "iao_charge": -0.22, "iao_charge_in_the_clean_stack": -1.1}, {"atom": "Si139", "bonds_angstrom": {"O154": 1.677, "C123": 1.867, "C127": 1.887, "C286": 1.928}, "bond_angles_degrees": [106.7, 106.9, 108.9, 109.0, 112.2, 113.1], "iao_charge": 1.24, "iao_charge_in_the_clean_stack": 1.28}, {"atom": "Si140", "bonds_angstrom": {"O155": 1.668, "C121": 1.87, "C128": 1.901, "C286": 1.926}, "bond_angles_degrees": [100.2, 107.7, 109.0, 110.5, 112.5, 116.9], "iao_charge": 1.25, "iao_charge_in_the_clean_stack": 1.27}, {"atom": "C134", "bonds_angstrom": {"C124": 1.644, "Si119": 1.841, "Si148": 1.902, "Si146": 1.918}, "bond_angles_degrees": [105.3, 108.3, 108.3, 109.8, 110.3, 114.5], "iao_charge": -0.85, "iao_charge_in_the_clean_stack": -1.12}, {"atom": "Si149", "bonds_angstrom": {"O164": 1.637, "O161": 1.671, "O163": 1.744, "C124": 1.863}, "bond_angles_degrees": [90.6, 104.9, 107.1, 111.3, 111.5, 129.3], "iao_charge": 1.59, "iao_charge_in_the_clean_stack": 1.28}, {"atom": "C135", "bonds_angstrom": {"C124": 1.667, "Si150": 1.935, "Si120": 1.949, "Si147": 1.957}, "bond_angles_degrees": [103.2, 103.8, 104.7, 107.3, 117.7, 118.4], "iao_charge": -0.78, "iao_charge_in_the_clean_stack": -1.12}], "new_bonds_angstrom": {"Si109–C286": 1.91, "C124–C134": 1.64, "C124–C135": 1.67, "C124–C286": 1.63, "Si139–C286": 1.93, "Si140–C286": 1.93, "Si149–O161": 1.67, "Si149–O163": 1.74, "O184–Al210": 2.13, "O205–Al243": 1.87}, "broken_bonds_angstrom": {"Si109–C124": 2.9, "C124–Si139": 3.01, "C124–Si140": 3.04, "C134–Si149": 2.33, "C135–Si149": 2.93, "O161–Al175": 2.62, "O205–Al217": 2.89}, "largest_move_of_a_host_atom_angstrom": {"within 5 Å": 1.84, "beyond": 1.08}, "included_correction_for_periodic_images_eV": 0.51, "near_atoms_angstrom": {"C286": [-0.21, -0.12, -0.01], "Si140": [0.35, 1.64, 0.56], "C124": [-1.71, -0.59, 0.39], "Si139": [1.21, -1.25, 0.64], "Si109": [-0.05, -0.03, -1.92], "O155": [0.33, 1.43, 2.22], "C135": [-2.87, 0.56, 0.05], "O154": [1.29, -1.26, 2.32], "C134": [-2.12, -2.07, -0.19], "C127": [2.92, -0.73, 0.03], "C128": [2.09, 2.2, 0.04], "C121": [-0.87, 2.93, -0.01], "C95": [0.41, 1.71, -2.51], "C94": [1.26, -1.24, -2.51], "C123": [0.85, -2.98, 0.04], "C104": [-1.73, -0.48, -2.59], "Si149": [-1.99, -1.4, 2.04], "Si148": [-0.9, -3.38, 0.47], "Si150": [-2.55, 2.39, 0.61], "Si120": [-2.99, 0.71, -1.89], "Si119": [-2.16, -2.19, -2.03], "O164": [-2.09, -0.21, 3.16], "O163": [-1.16, -2.93, 2.14], "O161": [-3.47, -2.17, 2.11], "Si146": [-3.83, -2.6, 0.48], "Si147": [-4.7, 0.21, 0.64]}}, "change of HSE06's formation energy in a cell of twice the area, eV": -0.02, "higher_forms_without_the_electronic_search": {"r²SCAN": [{"eV_higher": 2.0, "net_spin_moment_mu_B": 0, "new_bonds_angstrom": {"Si119–C286": 1.84, "C134–O161": 1.36, "C134–C286": 1.38, "Si146–C286": 1.85, "Si148–C286": 1.97, "O226–Al268": 2.22}, "broken_bonds_angstrom": {"Si119–C134": 3.0, "C134–Si148": 2.4, "O161–Al175": 2.57}}, {"eV_higher": 2.33, "net_spin_moment_mu_B": 0, "new_bonds_angstrom": {"Si119–C286": 1.86, "C134–C286": 1.24, "Si148–C286": 1.97, "O226–Al268": 2.26}, "broken_bonds_angstrom": {"Si119–C134": 2.69, "C134–Si148": 2.47}}, {"eV_higher": 2.49, "net_spin_moment_mu_B": 0, "new_bonds_angstrom": {"C124–C286": 1.26, "Si139–C286": 1.88, "Si149–C286": 1.9}, "broken_bonds_angstrom": {"C124–Si139": 2.59, "C124–Si149": 2.57}}, {"eV_higher": 2.7, "net_spin_moment_mu_B": 0, "new_bonds_angstrom": {"C134–C286": 1.37, "Si148–C286": 1.8, "O161–C286": 1.37}, "broken_bonds_angstrom": {"C134–Si148": 2.84, "O161–Al175": 3.02}}, {"eV_higher": 4.07, "net_spin_moment_mu_B": 0, "new_bonds_angstrom": {"Si109–C286": 2.15, "Si119–C286": 2.1, "C124–C286": 1.53, "C134–C286": 1.48, "Si149–C286": 2.09}}]}}, {"charge": "+1", "formation_energy_eV": {"HSE06": 3.77, "HISS": 3.6, "r²SCAN": 4.22}, "in_HSE06": {"net_spin_moment_mu_B": 1, "atoms": [{"atom": "C286", "bonds_angstrom": {"C124": 1.531, "Si139": 1.886, "Si109": 1.895, "Si140": 1.918}, "bond_angles_degrees": [100.4, 103.1, 106.3, 111.6, 113.4, 121.8], "iao_charge": -0.78}, {"atom": "C124", "bonds_angstrom": {"C286": 1.531, "C134": 1.562, "Si149": 1.771}, "bond_angles_degrees": [90.2, 126.6, 134.1], "iao_charge": -0.38, "iao_charge_in_the_clean_stack": -1.1}, {"atom": "Si109", "bonds_angstrom": {"C104": 1.867, "C94": 1.879, "C286": 1.895, "C95": 1.897}, "bond_angles_degrees": [107.1, 107.3, 108.4, 109.1, 112.4, 112.6], "iao_charge": 1.05, "iao_charge_in_the_clean_stack": 1.06}, {"atom": "Si139", "bonds_angstrom": {"O154": 1.683, "C123": 1.865, "C127": 1.873, "C286": 1.886}, "bond_angles_degrees": [105.9, 107.4, 108.4, 111.0, 111.8, 112.3], "iao_charge": 1.27, "iao_charge_in_the_clean_stack": 1.28}, {"atom": "Si140", "bonds_angstrom": {"O155": 1.67, "C121": 1.87, "C128": 1.902, "C286": 1.918}, "bond_angles_degrees": [100.5, 106.9, 108.2, 112.8, 114.1, 114.3], "iao_charge": 1.26, "iao_charge_in_the_clean_stack": 1.27}, {"atom": "C134", "bonds_angstrom": {"C124": 1.562, "Si119": 1.836, "Si148": 1.866, "Si146": 1.92}, "bond_angles_degrees": [97.3, 106.8, 107.9, 112.4, 114.3, 117.7], "iao_charge": -0.83, "iao_charge_in_the_clean_stack": -1.12}, {"atom": "Si149", "bonds_angstrom": {"O164": 1.642, "O161": 1.68, "C124": 1.771, "O163": 1.775}, "bond_angles_degrees": [90.2, 99.6, 103.3, 112.5, 114.1, 134.4], "iao_charge": 1.56, "iao_charge_in_the_clean_stack": 1.28}, {"atom": "C135", "bonds_angstrom": {"Si150": 1.795, "Si147": 1.814, "Si120": 1.828}, "bond_angles_degrees": [110.8, 113.1, 113.4], "iao_charge": -1.13, "iao_charge_in_the_clean_stack": -1.12}], "new_bonds_angstrom": {"Si109–C286": 1.9, "C124–C134": 1.56, "C124–C286": 1.53, "Si139–C286": 1.89, "Si140–C286": 1.92, "Si149–O161": 1.68, "Si149–O163": 1.78, "O184–Al210": 2.15, "O205–Al243": 1.81}, "broken_bonds_angstrom": {"Si109–C124": 2.87, "C124–Si139": 2.64, "C124–Si140": 3.02, "C134–Si149": 2.37, "C135–Si149": 3.37, "O161–Al175": 2.41, "O187–Al243": 2.5, "O205–Al217": 2.82}, "largest_move_of_a_host_atom_angstrom": {"within 5 Å": 1.79, "beyond": 0.97}, "hirshfeld_spins": {"C124": 0.37, "C135": 0.16, "Si149": 0.07}, "hyperfine_couplings_MHz": [{"atom": "C124", "isotope": "C-13", "isotropic": 179.3, "principal_values": [131.2, 131.5, 275.1]}, {"atom": "C135", "isotope": "C-13", "isotropic": 111.6, "principal_values": [94.5, 94.6, 145.6]}, {"atom": "Si139", "isotope": "Si-29", "isotropic": -37.0, "principal_values": [-41.5, -35.1, -34.5]}, {"atom": "Si148", "isotope": "Si-29", "isotropic": -33.3, "principal_values": [-38.7, -30.9, -30.4]}], "localised_orbitals": [{"eV": 0.26, "spin": "down", "filling": 1.0, "share_on_the_near_atoms": 0.66, "largest_shares": {"C135": 0.36, "C124": 0.1}}, {"eV": 1.37, "spin": "up", "filling": 1.0, "share_on_the_near_atoms": 0.73, "largest_shares": {"C124": 0.28, "C135": 0.24}}], "included_correction_for_periodic_images_eV": 0.15, "near_atoms_angstrom": {"C286": [-0.11, -0.17, -0.03], "C124": [-1.34, -0.92, 0.49], "Si140": [0.31, 1.61, 0.55], "Si139": [1.27, -1.28, 0.64], "Si109": [-0.05, -0.04, -1.92], "O155": [0.31, 1.4, 2.21], "C134": [-2.03, -2.15, -0.17], "O154": [1.32, -1.3, 2.32], "C128": [2.04, 2.2, 0.03], "C127": [2.95, -0.74, 0.03], "C121": [-0.9, 2.91, -0.02], "C95": [0.4, 1.71, -2.51], "C94": [1.26, -1.24, -2.51], "C123": [0.86, -3.01, 0.04], "C104": [-1.75, -0.46, -2.56], "Si149": [-1.86, -1.48, 2.09], "C135": [-3.14, 0.83, -0.01], "Si148": [-0.87, -3.46, 0.49], "Si120": [-3.04, 0.75, -1.83], "Si150": [-2.63, 2.44, 0.59], "Si119": [-2.14, -2.19, -2.01], "O164": [-2.03, -0.25, 3.16], "O163": [-1.2, -3.12, 2.18], "O161": [-3.42, -2.1, 2.12], "Si146": [-3.79, -2.53, 0.49], "Si147": [-4.75, 0.3, 0.63]}}, "change of HSE06's formation energy in a cell of twice the area, eV": 0.08, "higher_forms_without_the_electronic_search": {"HSE06": [{"eV_higher": 0.16, "net_spin_moment_mu_B": 1, "new_bonds_angstrom": {"Si109–C286": 1.89, "C124–C135": 1.56, "C124–C286": 1.54, "Si139–C286": 1.93, "Si140–C286": 1.88, "Si149–O161": 1.74, "Si149–O163": 1.83}, "broken_bonds_angstrom": {"Si109–C124": 2.89, "C124–Si139": 3.01, "C124–Si140": 2.62, "C135–Si149": 2.84, "O161–Al175": 2.33}}], "r²SCAN": [{"eV_higher": 0.17, "net_spin_moment_mu_B": 1, "new_bonds_angstrom": {"Si109–C286": 1.89, "C124–C135": 1.57, "C124–C286": 1.54, "Si139–C286": 1.93, "Si140–C286": 1.88, "Si149–O161": 1.76, "Si149–O163": 1.83}, "broken_bonds_angstrom": {"Si109–C124": 2.9, "C124–Si139": 3.01, "C124–Si140": 2.63, "C135–Si149": 2.85, "O161–Al175": 2.36}}, {"eV_higher": 0.5, "net_spin_moment_mu_B": 1, "new_bonds_angstrom": {"Si109–C286": 1.91, "C124–O155": 1.2, "C124–Al221": 2.22, "Si139–C286": 1.89, "Si140–C286": 1.82, "Si149–C286": 1.9, "O155–Al273": 1.92}, "broken_bonds_angstrom": {"Si109–C124": 4.49, "C124–Si139": 3.39, "C124–Si149": 3.62, "Si140–O155": 2.64, "O155–Al217": 2.85, "O155–Al221": 2.91}}, {"eV_higher": 0.56, "net_spin_moment_mu_B": 1, "new_bonds_angstrom": {"Si119–C286": 1.78, "C134–C286": 1.31, "Si148–C286": 1.85}, "broken_bonds_angstrom": {"Si119–C134": 2.71, "C134–Si148": 2.52}}, {"eV_higher": 0.63, "net_spin_moment_mu_B": 1, "new_bonds_angstrom": {"Si119–C286": 1.83, "C134–O161": 1.46, "C134–C286": 1.44, "Si146–C286": 1.84, "Si148–C286": 1.87, "O226–Al268": 2.27}, "broken_bonds_angstrom": {"Si119–C134": 3.04, "C134–Si148": 2.36, "O161–Al175": 2.72}}, {"eV_higher": 0.68, "net_spin_moment_mu_B": 1, "new_bonds_angstrom": {"C134–C286": 1.31, "Si148–C286": 1.84, "Si149–C286": 1.82}, "broken_bonds_angstrom": {"C134–Si148": 2.57, "C134–Si149": 2.56}}, {"eV_higher": 0.74, "net_spin_moment_mu_B": 1, "new_bonds_angstrom": {"C124–C286": 1.32, "Si140–C286": 1.85, "Si149–C286": 1.85, "O155–Al273": 1.94}, "broken_bonds_angstrom": {"C124–Si140": 2.6, "C124–Si149": 2.57, "O154–Al274": 2.78, "O155–Al217": 2.68}}, {"eV_higher": 0.82, "net_spin_moment_mu_B": 1, "new_bonds_angstrom": {"Si119–C286": 1.9, "C130–C134": 1.51, "C134–C286": 1.57, "Si146–O162": 1.82, "Si148–C286": 1.9, "Si149–C286": 2.02}, "broken_bonds_angstrom": {"Si119–C134": 2.87, "C130–Si146": 2.87, "C134–Si148": 2.59, "C134–Si149": 3.2}}, {"eV_higher": 1.14, "net_spin_moment_mu_B": 1, "new_bonds_angstrom": {"C134–C286": 1.43, "Si148–C286": 1.77, "O161–C286": 1.46}, "broken_bonds_angstrom": {"C134–Si148": 2.81, "O161–Al175": 2.9}}]}}, {"charge": "0", "formation_energy_eV": {"HSE06": 4.82, "HISS": 4.88, "r²SCAN": 4.87}, "in_HSE06": {"net_spin_moment_mu_B": 0, "atoms": [{"atom": "C286", "bonds_angstrom": {"Si140": 1.852, "Si149": 1.891, "Si109": 1.892, "Si139": 1.894}, "bond_angles_degrees": [101.5, 110.0, 110.8, 111.3, 111.4, 111.4], "iao_charge": -1.09}, {"atom": "Si109", "bonds_angstrom": {"C94": 1.875, "C104": 1.876, "C286": 1.892, "C95": 1.905}, "bond_angles_degrees": [108.1, 108.7, 109.0, 109.7, 109.8, 111.5], "iao_charge": 1.06, "iao_charge_in_the_clean_stack": 1.06}, {"atom": "C124", "bonds_angstrom": {"O155": 1.256, "Si140": 1.832, "Al221": 2.031}, "bond_angles_degrees": [109.1, 113.4, 137.4], "iao_charge": -0.17, "iao_charge_in_the_clean_stack": -1.1}, {"atom": "Si139", "bonds_angstrom": {"O154": 1.673, "C123": 1.868, "C127": 1.891, "C286": 1.894}, "bond_angles_degrees": [105.5, 107.8, 108.1, 108.1, 111.8, 115.6], "iao_charge": 1.28, "iao_charge_in_the_clean_stack": 1.28}, {"atom": "Si149", "bonds_angstrom": {"O164": 1.68, "C135": 1.875, "C134": 1.89, "C286": 1.891}, "bond_angles_degrees": [102.6, 104.5, 108.6, 111.0, 113.2, 117.0], "iao_charge": 1.28, "iao_charge_in_the_clean_stack": 1.28}, {"atom": "Si140", "bonds_angstrom": {"C124": 1.832, "C286": 1.852, "C128": 1.87, "C121": 1.87}, "bond_angles_degrees": [96.0, 100.2, 112.8, 113.3, 114.5, 117.7], "iao_charge": 1.07, "iao_charge_in_the_clean_stack": 1.27}, {"atom": "O155", "bonds_angstrom": {"C124": 1.256, "Al273": 1.836}, "bond_angles_degrees": [119.6], "iao_charge": -0.39, "iao_charge_in_the_clean_stack": -0.86}, {"atom": "Al217", "bonds_angstrom": {"O205": 1.74, "O191": 1.832, "O223": 1.919, "O164": 1.921, "O165": 1.989}, "iao_charge": 1.3, "iao_charge_in_the_clean_stack": 1.27}], "new_bonds_angstrom": {"Si109–C286": 1.89, "C124–O155": 1.26, "C124–Al221": 2.03, "Si139–C286": 1.89, "Si140–C286": 1.85, "Si149–C286": 1.89, "O155–Al273": 1.84}, "broken_bonds_angstrom": {"Si109–C124": 4.45, "C124–Si139": 3.26, "C124–Si149": 3.53, "Si140–O155": 2.54, "O155–Al217": 2.68, "O155–Al221": 2.78, "O159–Al221": 2.54}, "largest_move_of_a_host_atom_angstrom": {"within 5 Å": 2.8, "beyond": 0.39}, "localised_orbitals": [{"eV": -0.09, "spin": "both", "filling": 1.0, "share_on_the_near_atoms": 0.52, "largest_shares": {"C124": 0.31, "O155": 0.19, "Si140": 0.08, "Al221": 0.07}}], "included_correction_for_periodic_images_eV": 0.0, "near_atoms_angstrom": {"C286": [0.0, 0.0, 0.0], "Si140": [0.46, 1.75, 0.39], "Si149": [-1.73, -0.38, 0.67], "Si109": [-0.01, 0.03, -1.89], "Si139": [1.29, -1.22, 0.67], "C124": [0.76, 1.61, 2.2], "O164": [-1.85, -0.16, 2.33], "C134": [-2.12, -2.11, 0.01], "O154": [1.36, -1.35, 2.33], "C123": [0.85, -2.92, 0.05], "C94": [1.29, -1.18, -2.5], "C127": [2.99, -0.66, 0.05], "C104": [-1.72, -0.42, -2.52], "C95": [0.43, 1.77, -2.51], "C135": [-2.99, 0.82, 0.0], "C121": [-0.85, 3.01, -0.04], "C128": [2.19, 2.31, -0.05], "Al221": [1.49, 0.22, 3.49], "O155": [0.47, 2.7, 2.75], "Al217": [-1.69, 1.32, 3.55], "O165": [-2.45, 2.61, 2.25], "O223": [-0.13, 0.66, 4.45], "O205": [-3.13, 0.74, 4.34], "Al273": [0.51, 2.83, 4.58], "O191": [-1.37, 2.92, 4.38]}}, "change of HSE06's formation energy in a cell of twice the area, eV": -0.02, "higher_forms_without_the_electronic_search": {"r²SCAN": [{"eV_higher": 0.77, "net_spin_moment_mu_B": 0, "new_bonds_angstrom": {"Si109–C286": 1.93, "C124–O155": 1.51, "C124–O159": 1.51, "C124–Al221": 1.91, "Si139–C286": 1.89, "Si140–C286": 1.91, "Si149–C286": 1.87, "O155–Al273": 2.04, "Al197–O278": 2.01}, "broken_bonds_angstrom": {"Si109–C124": 4.56, "C124–Si139": 2.84, "C124–Si149": 4.1, "O155–Al217": 2.82, "O155–Al221": 2.77, "O159–Al221": 2.94, "Al221–O238": 3.06}}, {"eV_higher": 0.83, "net_spin_moment_mu_B": 0, "new_bonds_angstrom": {"Si119–C286": 1.91, "C130–C134": 1.65, "C131–C134": 1.63, "C134–C286": 1.63, "Si143–Si146": 2.46, "Si146–O162": 1.84, "Si148–C286": 1.94, "Si149–C286": 1.95, "O161–Al201": 1.98}, "broken_bonds_angstrom": {"Si119–C134": 2.84, "C130–Si146": 2.83, "C134–Si148": 3.04, "C134–Si149": 3.06}}, {"eV_higher": 0.93, "net_spin_moment_mu_B": 0, "new_bonds_angstrom": {"Si109–C286": 1.97, "C124–Al221": 2.34, "C124–C286": 1.41, "Si139–C286": 1.84, "Si149–C286": 1.96, "O155–Al273": 1.8}, "broken_bonds_angstrom": {"Si109–C124": 3.1, "C124–Si149": 2.58, "O155–Al217": 2.81, "O155–Al221": 3.02}}, {"eV_higher": 0.99, "net_spin_moment_mu_B": 2, "new_bonds_angstrom": {"C124–C286": 1.39, "Si140–C286": 1.81, "Si149–C286": 1.81, "O155–Al273": 1.84}, "broken_bonds_angstrom": {"C124–Si140": 2.61, "C124–Si149": 2.51, "O155–Al217": 2.76, "O155–Al221": 2.57}}, {"eV_higher": 1.05, "net_spin_moment_mu_B": 2, "new_bonds_angstrom": {"Si109–C286": 1.77, "C124–C286": 1.38, "Si140–C286": 1.8}, "broken_bonds_angstrom": {"Si109–C124": 2.77, "C124–Si140": 2.5}}, {"eV_higher": 1.13, "net_spin_moment_mu_B": 2, "new_bonds_angstrom": {"Si109–C286": 1.91, "C124–O164": 1.27, "C124–Al175": 2.19, "C124–Al217": 2.29, "Si139–C286": 1.89, "Si140–C286": 1.88, "Si149–C286": 1.87, "O164–Al177": 1.88, "O184–Al210": 1.96, "O205–Al243": 1.85, "O223–Al273": 2.02, "O226–Al268": 1.94}, "broken_bonds_angstrom": {"Si109–C124": 4.82, "C124–Si139": 3.72, "C124–Si140": 3.63, "Si149–O164": 2.88, "O155–Al217": 2.63, "O157–Al268": 2.33, "O164–Al175": 2.94, "O164–Al217": 2.79, "Al175–O205": 2.65, "Al177–O284": 3.45, "O182–Al233": 2.38, "O187–Al243": 2.91, "Al221–O223": 2.51}}, {"eV_higher": 1.29, "net_spin_moment_mu_B": 0, "new_bonds_angstrom": {"Si109–C286": 1.8, "C124–C286": 1.37, "Si149–C286": 1.82, "O155–Al273": 1.83}, "broken_bonds_angstrom": {"Si109–C124": 2.88, "C124–Si149": 2.53, "O155–Al217": 2.51, "O155–Al221": 2.77}}, {"eV_higher": 1.44, "net_spin_moment_mu_B": 0, "new_bonds_angstrom": {"Si109–C286": 1.87, "C124–C134": 1.6, "C124–C286": 1.54, "Si139–C286": 1.86, "Si140–C286": 1.89, "Si149–O161": 1.71, "Si149–O163": 1.79, "O184–Al210": 2.15, "O205–Al243": 1.79}, "broken_bonds_angstrom": {"Si109–C124": 2.91, "C124–Si139": 2.35, "C124–Si140": 3.06, "C134–Si149": 2.36, "C135–Si149": 3.48, "O187–Al243": 2.68, "O205–Al217": 2.76}}, {"eV_higher": 1.52, "net_spin_moment_mu_B": 0, "new_bonds_angstrom": {"C124–C286": 1.36, "Si140–C286": 1.82, "Si149–C286": 1.81, "O155–Al273": 1.83}, "broken_bonds_angstrom": {"C124–Si140": 2.59, "C124–Si149": 2.54, "O155–Al217": 2.74, "O155–Al221": 2.56}}, {"eV_higher": 1.58, "net_spin_moment_mu_B": 0, "new_bonds_angstrom": {"Si119–C286": 1.75, "C134–C286": 1.34, "Si148–C286": 1.78}, "broken_bonds_angstrom": {"Si119–C134": 2.6, "C134–Si148": 2.57}}, {"eV_higher": 1.64, "net_spin_moment_mu_B": 0, "new_bonds_angstrom": {"C134–C286": 1.35, "Si148–C286": 1.79, "Si149–C286": 1.79}, "broken_bonds_angstrom": {"C134–Si148": 2.56, "C134–Si149": 2.55}}, {"eV_higher": 1.77, "net_spin_moment_mu_B": 0, "new_bonds_angstrom": {"C134–C286": 1.51, "Si148–C286": 1.78, "Si149–C286": 1.86, "O161–C286": 1.59}, "broken_bonds_angstrom": {"C134–Si148": 2.73, "O161–Al175": 2.96}}, {"eV_higher": 1.89, "net_spin_moment_mu_B": 0, "new_bonds_angstrom": {"Si109–C286": 1.88, "C124–C135": 1.65, "C124–C286": 1.62, "Si139–C286": 1.9, "Si140–C286": 1.85, "Si149–O161": 1.8, "Si149–O163": 1.91}, "broken_bonds_angstrom": {"Si109–C124": 3.05, "C124–Si139": 3.07, "C124–Si140": 2.39, "C135–Si149": 2.82}}]}}, {"charge": "−1", "formation_energy_eV": {"HSE06": 7.06, "HISS": 7.45, "r²SCAN": 6.49}, "in_HSE06": {"net_spin_moment_mu_B": 1, "atoms": [{"atom": "C286", "bonds_angstrom": {"Si140": 1.873, "Si149": 1.884, "Si139": 1.884, "Si109": 1.884}, "bond_angles_degrees": [107.5, 108.8, 109.0, 110.1, 110.6, 110.9], "iao_charge": -1.1}, {"atom": "C124", "bonds_angstrom": {"O164": 1.38, "Si149": 1.952, "Al175": 2.047, "Al217": 2.318}, "bond_angles_degrees": [95.3, 96.2, 107.9, 115.3, 118.6, 120.6], "iao_charge": -0.41, "iao_charge_in_the_clean_stack": -1.1}, {"atom": "Si109", "bonds_angstrom": {"C94": 1.88, "C286": 1.884, "C104": 1.886, "C95": 1.893}, "bond_angles_degrees": [107.8, 108.5, 109.5, 110.2, 110.4, 110.5], "iao_charge": 1.06, "iao_charge_in_the_clean_stack": 1.06}, {"atom": "Si139", "bonds_angstrom": {"O154": 1.646, "C123": 1.861, "C127": 1.866, "C286": 1.884}, "bond_angles_degrees": [102.8, 104.9, 109.0, 109.6, 115.3, 115.4], "iao_charge": 1.28, "iao_charge_in_the_clean_stack": 1.28}, {"atom": "Si140", "bonds_angstrom": {"O155": 1.641, "C286": 1.873, "C128": 1.88, "C121": 1.903}, "bond_angles_degrees": [101.1, 107.7, 110.1, 111.4, 112.2, 114.2], "iao_charge": 1.28, "iao_charge_in_the_clean_stack": 1.27}, {"atom": "Si149", "bonds_angstrom": {"C286": 1.884, "C134": 1.897, "C135": 1.904, "C124": 1.952}, "bond_angles_degrees": [106.9, 107.8, 108.2, 110.3, 111.0, 112.5], "iao_charge": 1.03, "iao_charge_in_the_clean_stack": 1.28}, {"atom": "O164", "bonds_angstrom": {"C124": 1.38, "Al177": 1.849, "Al221": 1.932}, "bond_angles_degrees": [106.8, 118.0, 130.1], "iao_charge": -0.53, "iao_charge_in_the_clean_stack": -0.86}, {"atom": "O155", "bonds_angstrom": {"Si140": 1.641, "Al221": 1.825}, "bond_angles_degrees": [134.2], "iao_charge": -0.88, "iao_charge_in_the_clean_stack": -0.86}], "new_bonds_angstrom": {"Si109–C286": 1.88, "C124–O164": 1.38, "C124–Al175": 2.05, "C124–Al217": 2.32, "Si139–C286": 1.88, "Si140–C286": 1.87, "Si149–C286": 1.88, "O164–Al177": 1.85, "O164–Al221": 1.93, "O184–Al210": 1.96, "O205–Al243": 1.84, "O226–Al268": 1.96}, "broken_bonds_angstrom": {"Si109–C124": 4.85, "C124–Si139": 3.76, "C124–Si140": 3.66, "Si149–O164": 2.88, "O155–Al217": 2.57, "O157–Al268": 2.36, "O159–Al221": 2.86, "O164–Al175": 3.0, "O164–Al217": 2.82, "Al175–O205": 2.67, "Al177–O284": 3.54, "O187–Al243": 2.88, "Al221–O238": 2.72}, "largest_move_of_a_host_atom_angstrom": {"within 5 Å": 3.16, "beyond": 1.05}, "hirshfeld_spins": {"C124": 0.47, "O164": 0.16, "Al217": 0.1}, "hyperfine_couplings_MHz": [{"atom": "Al217", "isotope": "Al-27", "isotropic": 150.8, "principal_values": [138.2, 138.3, 175.8]}, {"atom": "C124", "isotope": "C-13", "isotropic": 39.8, "principal_values": [-18.8, -14.8, 153.1]}, {"atom": "O164", "isotope": "O-17", "isotropic": -15.0, "principal_values": [-68.3, 11.4, 12.0]}, {"atom": "Al175", "isotope": "Al-27", "isotropic": 18.2, "principal_values": [12.4, 13.7, 28.4]}], "localised_orbitals": [{"eV": 2.28, "spin": "down", "filling": 0.0, "share_on_the_near_atoms": 0.56, "largest_shares": {"C124": 0.45, "O164": 0.13, "Al217": 0.11}}], "included_correction_for_periodic_images_eV": 0.04, "near_atoms_angstrom": {"C286": [0.06, -0.06, 0.0], "Si140": [0.48, 1.65, 0.63], "Si149": [-1.64, -0.51, 0.67], "Si109": [0.03, -0.03, -1.88], "Si139": [1.36, -1.31, 0.57], "O155": [0.47, 1.4, 2.26], "C121": [-0.82, 2.9, 0.03], "C135": [-2.95, 0.72, 0.05], "O154": [1.55, -1.43, 2.2], "C134": [-2.11, -2.21, -0.03], "C95": [0.45, 1.71, -2.51], "C104": [-1.69, -0.49, -2.52], "C94": [1.31, -1.25, -2.5], "C128": [2.16, 2.22, 0.01], "C127": [3.04, -0.74, -0.01], "C123": [0.86, -3.02, 0.01], "C124": [-1.69, -0.53, 2.62], "Al221": [1.01, 0.04, 3.34], "O164": [-0.6, -1.02, 3.31], "Al217": [-1.7, 1.56, 3.63], "Al175": [-3.6, -1.02, 3.2], "Al177": [-0.53, -2.15, 4.78]}}, "change of HSE06's formation energy in a cell of twice the area, eV": -0.06, "higher_forms_without_the_electronic_search": {"r²SCAN": [{"eV_higher": 0.2, "net_spin_moment_mu_B": 1, "new_bonds_angstrom": {"Si109–C286": 1.88, "C124–O155": 1.36, "C124–Al217": 2.27, "C124–Al221": 2.08, "Si139–C286": 1.89, "Si140–C286": 1.87, "Si149–C286": 1.89, "O155–Al273": 1.8, "O156–Al248": 2.1, "Al197–O278": 2.24}, "broken_bonds_angstrom": {"Si109–C124": 4.51, "C124–Si139": 3.35, "C124–Si149": 3.39, "Si140–O155": 2.46, "O155–Al217": 2.9, "O155–Al221": 2.91, "O159–Al221": 2.89, "Al197–O238": 2.58}}, {"eV_higher": 0.52, "net_spin_moment_mu_B": 1, "new_bonds_angstrom": {"Si109–C286": 1.93, "C124–Al221": 2.1, "C124–C286": 1.51, "Si139–C286": 1.83, "Si149–C286": 1.86, "O155–Al273": 1.78}, "broken_bonds_angstrom": {"Si109–C124": 3.18, "C124–Si149": 2.59, "O155–Al217": 2.88, "O155–Al221": 3.11, "Al221–O238": 2.61}}, {"eV_higher": 0.81, "net_spin_moment_mu_B": 1, "new_bonds_angstrom": {"Si109–C286": 1.94, "C124–O155": 1.44, "C124–Al273": 1.98, "Si139–C286": 1.91, "Si140–C286": 1.92, "Si149–C286": 1.91, "O156–Al248": 2.02, "Al197–O278": 2.05, "O218–Al228": 1.99}, "broken_bonds_angstrom": {"Si109–C124": 4.7, "C124–Si139": 3.8, "C124–Si149": 3.82, "Si140–O155": 2.49, "O159–Al221": 3.2, "O160–Al264": 2.61, "O165–Al217": 2.66, "Al197–O238": 2.85}}, {"eV_higher": 1.24, "net_spin_moment_mu_B": 1, "new_bonds_angstrom": {"C124–C286": 1.47, "Si139–C286": 2.04, "Si140–C286": 1.82, "Si149–C286": 1.85, "O155–Al273": 1.81}, "broken_bonds_angstrom": {"C124–Si140": 2.59, "C124–Si149": 2.39, "O155–Al217": 2.77, "O155–Al221": 2.74}}, {"eV_higher": 1.58, "net_spin_moment_mu_B": 1, "new_bonds_angstrom": {"C124–C286": 1.44, "Si140–C286": 1.79, "Si149–C286": 1.79, "O155–Al273": 1.8}, "broken_bonds_angstrom": {"C124–Si140": 2.59, "C124–Si149": 2.48, "O155–Al217": 2.85, "O155–Al221": 2.7}}, {"eV_higher": 1.67, "net_spin_moment_mu_B": 1, "new_bonds_angstrom": {"C123–C286": 1.48, "Si138–C286": 1.8, "Si139–C286": 1.73, "Al197–O278": 2.0, "O223–Al273": 2.0}, "broken_bonds_angstrom": {"C123–Si139": 2.72, "O154–Al274": 3.09, "O199–Al221": 3.15}}, {"eV_higher": 1.86, "net_spin_moment_mu_B": 1, "new_bonds_angstrom": {"Si109–C286": 1.71, "C124–C286": 1.43, "Si140–C286": 1.77}, "broken_bonds_angstrom": {"Si109–C124": 2.8, "C124–Si140": 2.46, "O155–Al217": 2.45}}, {"eV_higher": 1.95, "net_spin_moment_mu_B": 1, "new_bonds_angstrom": {"Si108–C286": 1.81, "C123–C286": 1.5, "Si138–C286": 1.8, "Si139–C286": 1.88, "O156–Al248": 2.08}, "broken_bonds_angstrom": {"Si108–C123": 3.03, "C123–Si138": 2.52}}, {"eV_higher": 2.03, "net_spin_moment_mu_B": 1, "new_bonds_angstrom": {"Si119–C286": 1.7, "C134–C286": 1.4, "Si148–C286": 1.75}, "broken_bonds_angstrom": {"Si119–C134": 2.63, "C134–Si148": 2.51}}]}}, {"charge": "−2", "formation_energy_eV": {"HSE06": 8.28, "HISS": 9.06, "r²SCAN": 7.34}, "in_HSE06": {"net_spin_moment_mu_B": 0, "atoms": [{"atom": "C286", "bonds_angstrom": {"Si140": 1.874, "Si109": 1.884, "Si139": 1.884, "Si149": 1.914}, "bond_angles_degrees": [106.9, 108.5, 108.6, 109.8, 111.1, 111.9], "iao_charge": -1.09}, {"atom": "Si109", "bonds_angstrom": {"C286": 1.884, "C94": 1.886, "C104": 1.888, "C95": 1.9}, "bond_angles_degrees": [107.9, 108.4, 108.6, 110.0, 111.0, 111.0], "iao_charge": 1.05, "iao_charge_in_the_clean_stack": 1.06}, {"atom": "C124", "bonds_angstrom": {"O164": 1.503, "Si149": 1.9, "Al175": 1.997, "Al217": 2.03}, "bond_angles_degrees": [101.1, 102.8, 104.7, 113.2, 115.0, 119.9], "iao_charge": -0.69, "iao_charge_in_the_clean_stack": -1.1}, {"atom": "Si139", "bonds_angstrom": {"O154": 1.641, "C123": 1.865, "C127": 1.873, "C286": 1.884}, "bond_angles_degrees": [102.3, 104.3, 109.1, 109.5, 115.3, 116.4], "iao_charge": 1.28, "iao_charge_in_the_clean_stack": 1.28}, {"atom": "Si140", "bonds_angstrom": {"O155": 1.63, "C286": 1.874, "C128": 1.883, "C121": 1.921}, "bond_angles_degrees": [102.6, 107.0, 108.9, 108.9, 112.2, 117.4], "iao_charge": 1.28, "iao_charge_in_the_clean_stack": 1.27}, {"atom": "Si149", "bonds_angstrom": {"C124": 1.9, "C286": 1.914, "C135": 1.917, "C134": 1.927}, "bond_angles_degrees": [104.5, 105.0, 107.6, 108.5, 113.3, 117.3], "iao_charge": 1.04, "iao_charge_in_the_clean_stack": 1.28}, {"atom": "O164", "bonds_angstrom": {"C124": 1.503, "Al177": 1.785, "Al221": 1.835}, "bond_angles_degrees": [108.9, 112.3, 131.2], "iao_charge": -0.64, "iao_charge_in_the_clean_stack": -0.86}, {"atom": "O155", "bonds_angstrom": {"Si140": 1.63, "Al221": 1.818}, "bond_angles_degrees": [135.5], "iao_charge": -0.88, "iao_charge_in_the_clean_stack": -0.86}], "new_bonds_angstrom": {"Si109–C286": 1.88, "C124–O164": 1.5, "C124–Al175": 2.0, "C124–Al217": 2.03, "Si139–C286": 1.88, "Si140–C286": 1.87, "Si149–C286": 1.91, "O164–Al177": 1.78, "O164–Al221": 1.84, "O184–Al210": 1.94, "O205–Al243": 1.81, "O223–Al273": 2.01, "O226–Al268": 1.93, "Al277–O284": 2.17}, "broken_bonds_angstrom": {"Si109–C124": 4.85, "C124–Si139": 3.84, "C124–Si140": 3.6, "Si149–O164": 2.85, "O155–Al217": 2.69, "O157–Al268": 2.43, "O159–Al221": 3.02, "O164–Al175": 2.96, "O164–Al217": 2.78, "Al175–O205": 2.75, "Al177–O284": 3.8, "O187–Al243": 2.83, "Al221–O238": 2.84}, "largest_move_of_a_host_atom_angstrom": {"within 5 Å": 3.18, "beyond": 1.08}, "localised_orbitals": [{"eV": 0.55, "spin": "both", "filling": 1.0, "share_on_the_near_atoms": 0.58, "largest_shares": {"C124": 0.44, "O164": 0.1, "Al217": 0.08, "Al175": 0.07}}], "included_correction_for_periodic_images_eV": 0.31, "near_atoms_angstrom": {"C286": [0.05, -0.07, 0.03], "Si140": [0.5, 1.64, 0.66], "Si109": [0.02, -0.02, -1.85], "Si149": [-1.66, -0.5, 0.76], "Si139": [1.36, -1.31, 0.58], "O155": [0.62, 1.41, 2.27], "C121": [-0.81, 2.9, 0.04], "C135": [-2.95, 0.73, 0.05], "C134": [-2.11, -2.2, -0.02], "C95": [0.45, 1.71, -2.5], "C104": [-1.69, -0.48, -2.51], "O154": [1.58, -1.47, 2.2], "C94": [1.31, -1.24, -2.5], "C128": [2.17, 2.22, 0.01], "C127": [3.04, -0.73, 0.0], "C123": [0.87, -3.02, 0.01], "C124": [-1.72, -0.36, 2.66], "Al221": [0.95, -0.02, 3.35], "O164": [-0.57, -1.05, 3.34], "Al217": [-1.74, 1.46, 3.55], "Al175": [-3.53, -1.05, 3.16], "Al177": [-0.52, -2.17, 4.73]}}, "change of HSE06's formation energy in a cell of twice the area, eV": -0.02, "higher_forms_without_the_electronic_search": {"r²SCAN": [{"eV_higher": 1.69, "net_spin_moment_mu_B": 0, "new_bonds_angstrom": {"Si109–C286": 1.87, "C124–O155": 1.48, "C124–Al217": 2.06, "C124–Al221": 1.99, "Si139–C286": 1.88, "Si140–C286": 1.89, "Si149–C286": 1.88, "O155–Al273": 1.76, "O156–Al248": 2.11, "O218–Al228": 2.1}, "broken_bonds_angstrom": {"Si109–C124": 4.54, "C124–Si139": 3.37, "C124–Si149": 3.35, "Si140–O155": 2.27, "O155–Al217": 2.9, "O155–Al221": 3.09, "O159–Al221": 3.02, "Al221–O238": 2.91}}, {"eV_higher": 1.75, "net_spin_moment_mu_B": 0, "new_bonds_angstrom": {"Si109–C286": 1.98, "C124–Al221": 2.0, "C124–C286": 1.65, "Si139–C286": 1.83, "Si149–C286": 1.83, "O155–Al273": 1.74, "O156–Al248": 2.12}, "broken_bonds_angstrom": {"Si109–C124": 3.42, "C124–Si139": 2.47, "C124–Si149": 2.55, "O155–Al217": 3.31, "O155–Al221": 3.64, "O159–Al221": 3.03, "O182–Al273": 2.7, "Al221–O238": 2.94}}, {"eV_higher": 2.22, "net_spin_moment_mu_B": 0, "new_bonds_angstrom": {"Si109–C286": 1.93, "C124–Al221": 1.93, "C124–C286": 1.61, "Si140–C286": 1.83, "Si149–C286": 1.82, "O155–Al273": 1.91}, "broken_bonds_angstrom": {"Si109–C124": 3.29, "C124–Si149": 2.64, "O154–Al221": 3.06, "O155–Al221": 2.35, "O159–Al221": 2.72}}, {"eV_higher": 2.43, "net_spin_moment_mu_B": 0, "new_bonds_angstrom": {"Si109–C286": 1.86, "C124–Al221": 1.99, "C124–C286": 1.57, "Si140–C286": 1.8, "Si149–C286": 1.84, "O155–Al273": 1.81}, "broken_bonds_angstrom": {"Si109–C124": 3.15, "C124–Si140": 2.53, "O155–Al217": 2.46, "O155–Al221": 2.82, "O159–Al221": 3.06, "O182–Al273": 2.61, "Al221–O238": 3.17}}, {"eV_higher": 3.39, "net_spin_moment_mu_B": 0, "new_bonds_angstrom": {"Si108–C286": 1.72, "C123–C286": 1.61, "Si138–C286": 1.86, "Si139–C286": 1.87, "O156–Al248": 2.04, "Al197–O278": 2.03, "O223–Al273": 2.04}, "broken_bonds_angstrom": {"Si108–C123": 3.2, "O154–Al274": 2.95, "O199–Al221": 2.94}}, {"eV_higher": 3.49, "net_spin_moment_mu_B": 0, "new_bonds_angstrom": {"C123–C286": 1.58, "Si138–C286": 1.86, "Si139–C286": 1.77, "Si148–C286": 1.87, "O156–Al248": 2.09, "Al197–O278": 2.02, "O223–Al273": 2.0}, "broken_bonds_angstrom": {"C123–Si139": 2.62, "O154–Al274": 3.02, "O199–Al221": 3.14}}, {"eV_higher": 4.38, "net_spin_moment_mu_B": 0, "new_bonds_angstrom": {"Si119–C286": 1.7, "C134–C286": 1.44, "Si148–C286": 1.72}, "broken_bonds_angstrom": {"C134–Si148": 2.82}}]}}], "to_add_to_HSE06's_formation_energies_eV": {"with C from 4H-SiC that is in equilibrium with the element Si": 0.55}, "charges_tried_and_not_held": {"r²SCAN": {"+4": "a hole lay in the stack's own filled states, wholly or in part", "+3": "a hole lay in the stack's own filled states, wholly or in part"}}, "agreement_of_the_functionals": {"formation_energies_of_one_sign": "5 of 5"}, "run_times": ["r²SCAN relaxation in our DFT code, 80 runs (285 to 286 atoms): 49 to 978 s each on 16 vCPUs (AMD EPYC, AMD EPYC 9755, Intel Xeon, Intel Xeon 6975P-C).", "search of the defect's forms with the learned potential PET-MAD, 2 runs (286 atoms): 535 to 644 s each on 16 vCPUs (Intel Xeon).", "r²SCAN single point with a search for lower states in our DFT code, 6 runs (285 to 286 atoms): 80 to 324 s each on 16 vCPUs (AMD EPYC, AMD EPYC 9755, Intel Xeon).", "r²SCAN rough single points on the proposed forms in our DFT code, 8 runs (286 atoms): 65 to 295 s each on 16 vCPUs (AMD EPYC, AMD EPYC 9755, Intel Xeon).", "relaxations with a learned potential, and not DFT, 10 runs (286 atoms): 10 to 22 s each on one shared H100.", "r²SCAN relaxation in our DFT code, 2 runs (285 to 286 atoms): 11 to 24 s each on one H100.", "r²SCAN single point with a search for lower states in our DFT code, 3 runs (286 atoms): 11 to 12 s each on one H100.", "HSE06 relaxation in our DFT code (285 atoms): 221 s on 16 vCPUs (AMD EPYC).", "HSE06 single point with a search for lower states in our DFT code (285 atoms): 33 s on one H200.", "HSE06 relaxation in our DFT code, 12 runs (286 to 571 atoms): 14 to 76 s each on one H100.", "HSE06 single point with a search for lower states in our DFT code, 11 runs (286 atoms): 29 to 89 s each on one H100.", "HISS single point with a search for lower states in our DFT code, 5 runs (286 atoms): 44 to 58 s each on one H100.", "HISS single point with a search for lower states in our DFT code (285 atoms): 75 s on one H200.", "TASK single point with a search for lower states in our DFT code, 5 runs (286 atoms): 11 to 13 s each on one H100.", "TASK single point with a search for lower states in our DFT code (285 atoms): 85 s on 16 vCPUs (AMD EPYC)."]}